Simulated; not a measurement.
{"formula": "YGa2", "space_group": "P6/mmm", "property": "relaxed structure and ground state", "method": {"name": "rev-vdW-DF2", "program": "VASP 6.6.1", "in_general": "The crystal is relaxed with density functional theory in VASP, a plane-wave PAW code, using rev-vdW-DF2, a nonlocal van der Waals functional, with spin. DFT starts from a learned potential's guess (PET-MAD or PET-OMat) where that lies near the starting structure, and from the starting structure too where the guess goes far. A few collinear magnetic orders are tried wherever a moment survives, and the relaxation keeps the starting symmetry unless such an order lowers it. All this is at 0 K, for perfectly ordered crystals, without zero-point energy, spin–orbit coupling or a Hubbard U. VASP gives the energies, forces and stresses, and our own optimiser moves the atoms and the cell, with the stress corrected for the finite cutoff."}, "structure": {"cell": {"a": 4.197, "c": 4.075}, "sites": [["Y", "1a", 0, 0, 0], ["Ga", "2d", "1/3", "2/3", 0.5]], "relaxed_in": "rev-vdW-DF2", "starting_structure": "a measured one from the Crystallography Open Database", "before_relaxation": {"space_group": "P6/mmm", "cell": {"a": 4.217, "c": 4.111}, "sites": [["Y", "1a", 0, 0, 0], ["Ga", "2d", "1/3", "2/3", 0.5]]}}, "values": {"volume_Å3_per_atom": 20.72, "density_g_per_cm3": 6.1, "formation_energy_eV_per_atom": -0.685, "band_gap_eV": 0.0, "magnetic_order": "none"}, "measured": ["Measured at an unlisted temperature: a = 4.217 Å and c = 4.111 Å (Yatsenko et al., Journal of the Less-Common Metals 64, 185, 1979; COD 1523117). The relaxed volume is 1.8% smaller."], "notes_on_the_results": {"notes": ["Relaxed YGa₂: space group P6/mmm, 3 atoms in the primitive cell, 20.72 Å³ per atom, 6.10 g/cm³", "Neighbours: Y has 12 Ga at 3.17 Å. Ga has 3 Ga at 2.42 Å and 6 Y at 3.17 Å.", "Formation energy: −0.685 eV per atom, from hcp Y (space group P6_3/mmc) and α-Ga (space group Cmce).", "Magnetism: no moments. No lower state came from starting with parallel spins.", "Band gap (rev-vdW-DF2): none, so it is a metal. The density of states at the Fermi level, averaged over about 0.1 eV, is 0.41 per eV per atom."]}, "run_times": {"this_calculation": ["VASP, rev-vdW-DF2 single point, 3 runs (3 atoms, light settings): from 18 s (8×8×8 k-mesh) to 31 s (8×8×8 k-mesh, spin-polarised) on 16 vCPUs (AMD EPYC), summing to 77 s.", "The learned potential PET-OMat, finite-difference Hessian to precondition DFT's relaxation, 2 runs (3 atoms): 10 to 11 s each on 4 vCPUs (AMD EPYC).", "VASP, rev-vdW-DF2 relaxation, 2 runs (3 atoms): 76 s (7×7×7 k-mesh, 3 steps) and 2.5 min (13×13×13 k-mesh, 4 steps) on 16 vCPUs.", "VASP, rev-vdW-DF2 single point with band energies (3 atoms, 10×10×10 k-mesh, bands at 171 k-points): 44 s on 16 vCPUs (Intel Xeon).", "Together these used 93 vCPU-minutes."]}}